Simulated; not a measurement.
{"formula": "MgPt3O6", "space_group": "Cmmm", "property": "point defect", "of": {"defect": "S on O's site", "site": ["O", "8p", 0.2129, 0.3727, 0]}, "method": {"name": "HSE06 supercell at one k-point, with the atoms held where r²SCAN left them after a search in PBEsol, and corrected for its size", "program": "VASP 6.6.1, with our DFT code for the band gap and the permittivities, and pydefect 0.10.1 for the correction", "known_error": "This sort of defect wasn't checked systematically, but donors' levels deeper than 0.1 eV were 0.3 eV from measured ones on average, and anion vacancies' 0.5 eV."}, "notes": ["An electron that might trap itself beside it wasn't sought. Only the nearest neighbours are listed, so longer bonds may be left out."], "caution": "Some of these results are doubtful; see the notes after them.", "values": {"host_band_gap_eV": 1.33, "stable_charges": [0], "transition_levels": []}, "structure": {"cell": {"a": 7.094, "b": 9.909, "c": 3.187}, "sites": [["Mg", "2a", 0, 0, 0], ["Pt", "2b", 0.5, 0, 0], ["Pt", "4f", 0.25, 0.25, 0.5], ["O", "4j", 0, 0.1482, 0.5], ["O", "8p", 0.2129, 0.3727, 0]], "relaxed_in": "r²SCAN", "starting_structure": "a calculated one from the Materials Project"}, "ground_state": {"method": "r²SCAN", "program": "our DFT code", "energy_above_hull_meV_per_atom": 0, "magnetic_order": "none"}, "notes_on_the_results": {"notes": ["Charges from +2 to −2 were calculated, in a supercell of 80 atoms whose images lie 9.5 Å apart. There, at one k-point, VASP relaxed 14 defect structures with PBEsol, and then, with r²SCAN, the best at each charge that the defect held. A relaxation stops, often at its first step in the second functional, once it is predicted to gain under 4 meV more in the first or 8 meV in the second, and that gain is counted. One that runs out of steps may have up to 50 meV left. The size correction (after Kumagai and Oba) uses a static permittivity of 12.2 to 18.6 by axis. Of two sites it is on the one that is lowest at a charge of 0, by 0.73 eV in PBEsol. Its other charges were started only there, and on another site its levels may differ.", "VASP then ran HSE06 on one of the defect's structures and on the perfect cell, with the atoms held. Those are the states that were stable in r²SCAN or might become so, and the hybrid hasn't tested any other charge. The valence-band top is the perfect cell's highest level, moved by r²SCAN's step from its k-point to the true top, and the gap of 1.3 eV is HSE06's by our DFT code. These values leave out spin–orbit coupling, which narrows the ground state's gap by 0.04 eV.", "The defect is neutral at every Fermi level, with no level found in the gap. No positive state was found to be stable in the gap. No negative state was found to be stable in the gap.", "Counting from the valence-band top, the study from r²SCAN's energies, in the same gap, has no level in the gap.", "At a charge of 0, it has 3 Pt at 2.11 to 2.19 Å, 1 O at 2.50 Å and 1 Mg at 2.52 Å, where O had 3 Pt at 1.97 to 2.02 Å, 1 Mg at 2.40 Å and 1 O at 2.52 Å.", "The remaining notes are on the crystal's structure and ground state.", "In our tests on compounds of Rh, Ir, Pd, Pt or Au with oxygen or a halogen, so narrow a gap in r²SCAN was typically 45 to 65% narrower than HSE06's, which may itself be too wide."]}, "run_times": {"this_property": ["Our DFT code, r²SCAN single point (10 atoms, 105 k-points): 5 s on 4 vCPUs (Intel Xeon).", "Our DFT code, HSE06 single point with band energies (10 atoms, 150 k-points, bands at 5 k-points): 49 s on 16 vCPUs (Intel Xeon).", "Our DFT code, r²SCAN single point with band energies (10 atoms, 150 k-points, bands at 4 k-points): 10 s on 4 vCPUs (Intel Xeon).", "Our DFT code, r²SCAN DFPT Γ-point phonons, permittivity and Born charges with their ground state (10 atoms, 336 k-points, 1,344-point k-mesh for the field's response in a reduced basis): 13 min on 16 vCPUs (Intel Xeon).", "pydefect, finite-size charge corrections, 12 runs: 2 to 3 s each on 4 vCPUs (AMD EPYC), summing to 27 s.", "Its runs, timed or not, include those on the perfect crystal, and the semilocal search for the defect's structures."]}}